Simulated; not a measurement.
{"formula": "TiPd3Al", "space_group": "Cmcm", "property": "surface energy and work function", "of": {"face": "(1 1 0)", "termination": "Pd, with Al at 0.37 Å beneath it as cut"}, "method": {"name": "r²SCAN on a slab", "program": "dft", "known_error": "In our r²SCAN tests, work functions were 0.2 eV too low on average and up to 0.7 (37 faces of 16 crystals), and five elements' mean surface energies within 21% of measurement; compounds' are untested."}, "notes": ["The surface stress is rough: in our test on one face of a metal, it went from 0.8 to 1.9 N/m with the mesh and the thickness.", "The slab is bare and stoichiometric. A learned potential (PET-OMat) chose its cut and starting positions, from which r²SCAN relaxed it. A reconstruction may have been missed, and no other thickness was tried."], "values": {"surface_energy_J_per_m2": 1.66, "work_function_eV": 4.48, "tensile_surface_stress_averaged_over_directions_N_per_m": 1.6, "outer_atoms_move_out_from_slab_middle_A": {"Pd": -0.17}}, "structure": {"cell": {"a": 4.479, "b": 14.829, "c": 4.47}, "sites": [["Ti", "4c", 0, 0.1447, 0.25], ["Pd", "4c", 0, 0.5588, 0.25], ["Pd", "4c", 0, 0.7497, 0.25], ["Pd", "4c", 0, 0.9424, 0.25], ["Al", "4c", 0, 0.3555, 0.25]], "relaxed_in": "r²SCAN", "starting_structure": "a calculated one from the Alexandria database", "slab": {"atoms": 30, "thickness_A": 12.9, "surface_cell": {"a": 4.47, "b": 7.75, "gamma": 90.0}}}, "ground_state": {"method": "r²SCAN", "program": "dft", "energy_above_hull_meV_per_atom": 0, "magnetic_order": "none"}, "notes_on_the_results": {"notes": ["The cut breaks 17.3 Pd–Al (2.58 to 3.01 Å), 17.3 Pd–Pd (2.83 to 3.16 Å) and 11.6 Ti–Pd (2.58 to 2.73 Å) bonds per nm², for the two new faces together.", "The remaining notes are on the crystal's structure and ground state.", "The crystal's relaxation began in space group C2/c with 10 atoms in the primitive cell, and ended within 0.03 Å of the higher symmetry of space group Cmcm."]}, "run_times": {"this_property": ["The learned potential PET-OMat, first guess at the structure, which DFT may not use (10 atoms): 9 s on 4 vCPUs (Intel Xeon).", "The learned potential PET-OMat, screening and relaxations of candidate slabs, 4 runs (at most 112 atoms): from 22 s (1 face) to 2.8 min (14 faces) on 16 vCPUs, summing to 4.4 min.", "r²SCAN relaxation in a fixed cell, 3 runs (cell with vacuum): from 37 s (20 atoms, 81 k-points, 4 steps) to 4.3 min (30 atoms, 45 k-points, 5 steps) on 16 vCPUs (Intel Xeon), summing to 5.9 min.", "r²SCAN single point, 6 runs: from 43 s (10 atoms, 1,365 k-points) to 3.6 min (30 atoms, 91 k-points, cell with vacuum) on 16 vCPUs (Intel Xeon), summing to 10 min.", "Together these used 5.5 vCPU-hours.", "These runs were for 3 cuts of its faces together."]}}